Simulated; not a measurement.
{"formula": "PtAg2Au2", "space_group": "P-1", "property": "relaxed structure and formation energy", "method": {"name": "r²SCAN", "program": "dft", "known_error": "On alloys and other crystals with few anions or none in our tests, it missed measured formation enthalpies by 0.05 eV per atom and volumes by 1.5% on average. Its competing phases and elements may have used any of our builds. Put on one zero, their energies agreed within 0.13 meV per atom in nine of ten, but about one magnetic run in fifty ended in another state."}, "notes": ["A learned potential took the relaxation's first steps, and DFT finished it. No distortion of lower symmetry was looked for, except any that an order of spins or orbitals brings, so the crystal may be unstable against one.", "The values with spin–orbit coupling rest on a further run, with no atom moved. All the others leave it out.", "The hull is built from a list of measured and predicted phases of these elements, in the same method. Most of those were relaxed by a learned potential and then loosely by DFT, which in a few left the potential's cell as it was.", "In our tests the cohesive energies of 22 transition metals missed by 0.4 eV per atom on average, and a compound carries its elements' errors in proportion.", "The states at the Fermi level are averaged over about 0.1 eV.", "A label such as Ag1 counts that element's sites, in the structure's order.", "The formation energy is relative to fcc Pt, fcc Ag and fcc Au.", "Our list of phases has no other structure of this formula, so none was compared."], "values": {"formation_energy_eV_per_atom": -0.037, "energy_above_hull_meV_per_atom": 35, "cohesive_energy_eV_per_atom": 3.69, "band_gap_eV": 0.0, "states_at_fermi_level_per_eV_per_atom": 0.27, "unenhanced_sommerfeld_coefficient_mJ_per_K2_per_mol_of_atoms": 0.63, "density_g_per_cm3": 15.77, "volume_Å3_per_atom": 16.95, "magnetic_order": "none", "formation_energy_with_spin_orbit_eV_per_atom": -0.029, "band_gap_with_spin_orbit_eV": 0.0, "states_at_fermi_level_with_spin_orbit_per_eV_per_atom": 0.29, "dimensions_of_bonding": 3, "is_polar": false, "nearest_neighbours_Å": {"Pt–Pt": 2.77, "Pt–Au": 2.79, "Ag–Au": 2.81, "Pt–Ag": 2.85}, "neighbours": {"Pt": "1 Pt at 2.77 Å, 5 Au at 2.79 to 2.90 Å and 6 Ag at 2.85 to 2.98 Å [anticuboctahedron]", "Ag1": "6 Au at 2.81 to 2.97 Å, 3 Ag (2 at 2.87 and 1 at 2.88 Å) and 3 Pt (1 at 2.89, 1 at 2.94 and 1 at 2.98 Å) [anticuboctahedron]", "Ag2": "3 Pt (2 at 2.85 and 1 at 2.90 Å), 5 Au at 2.85 to 2.94 Å and 4 Ag (2 at 2.87, 1 at 2.89 and 1 at 2.90 Å) [anticuboctahedron]", "Au1": "3 Pt (1 at 2.79, 1 at 2.88 and 1 at 2.90 Å), 5 Ag (2 at 2.85, 1 at 2.89 and 2 at 2.90 Å) and 4 Au at 2.88 to 2.95 Å [anticuboctahedron]", "Au2": "6 Ag at 2.81 to 2.97 Å, 2 Pt at 2.83 and 2.84 Å and 4 Au at 2.88 to 2.98 Å [anticuboctahedron]"}, "lowest_mixture_of_other_formulas": [{"formula": "PtAg", "space_group": "R-3m", "share_of_atoms": 0.4, "formation_energy_eV_per_atom": -0.082, "structure_is_from": "the Materials Project"}, {"formula": "Ag2Au3", "space_group": "P4/m", "share_of_atoms": 0.333, "formation_energy_eV_per_atom": -0.071, "structure_is_from": "OQMD"}, {"formula": "AgAu3", "space_group": "Pm-3m", "share_of_atoms": 0.267, "formation_energy_eV_per_atom": -0.06, "structure_is_from": "the Materials Project"}], "energy_above_that_mixture_meV_per_atom": 35}, "structure": {"cell": {"a": 5, "b": 5.534, "c": 6.851, "alpha": 105.25, "beta": 110.86, "gamma": 91.19}, "sites": [["Pt", "2i", 0.0104, 0.443, 0.1874], ["Ag", "2i", 0.387, 0.3481, 0.6014], ["Ag", "2i", 0.4141, 0.2484, 0.9979], ["Au", "2i", 0.183, 0.9489, 0.2023], ["Au", "2i", 0.2053, 0.8302, 0.5921]], "relaxed_in": "r²SCAN", "before_relaxation": {"source": "a calculated one from the Alexandria database", "space_group": "P-1", "cell": {"a": 5.044, "b": 5.591, "c": 6.932, "alpha": 105.21, "beta": 111.25, "gamma": 90.77}, "sites": [["Pt", "2i", 0.0111, 0.4441, 0.188], ["Ag", "2i", 0.3866, 0.3484, 0.6007], ["Ag", "2i", 0.4143, 0.2489, 0.9983], ["Au", "2i", 0.1826, 0.9486, 0.2012], ["Au", "2i", 0.2048, 0.8315, 0.5922]]}}, "notes_on_the_results": {"notes": ["No lower state came from starting with parallel spins.", "Its electrons could fill whole bands, but these overlap the next by at least 1.72 eV."]}, "run_times": {"relaxation_and_ground_state": ["The learned potential PET-MAD, first guess at the structure, which DFT may not use (10 atoms): 12 s on 4 vCPUs (Intel Xeon).", "r²SCAN single point (10 atoms, 48 k-points, spin-polarised): 19 s on 4 vCPUs (AMD EPYC).", "r²SCAN single point, 4 runs (10 atoms): from 10 s (225 k-points, light settings) to 14 s (560 k-points) on 16 vCPUs (AMD EPYC), summing to 48 s.", "r²SCAN relaxation, 2 runs (10 atoms): 23 s (240 k-points, 6 steps) and 36 s (560 k-points, 5 steps) on 16 vCPUs (AMD EPYC).", "r²SCAN single point with band energies (10 atoms, 288 k-points, bands at 729 k-points): 32 s on 16 vCPUs (AMD EPYC).", "r²SCAN single point with density of states (10 atoms, 128 k-points, 1,024-point k-mesh for the density of states): 17 s on 16 vCPUs (AMD EPYC).", "r²SCAN+SOC single point with density of states (10 atoms, 128 k-points, 1,024-point k-mesh for the density of states): 85 s on 16 vCPUs (AMD EPYC).", "Together these used 66 vCPU-minutes."]}}